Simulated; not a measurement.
{"formula": "TiSb3(PO4)6", "space_group": "R3", "property": "refractive index and optical absorption", "method": {"name": "r²SCAN+U by independent particles, moved to HSE06's gap, without excitons, local fields, phonons or spin–orbit coupling", "program": "dft", "known_error": "We have no test on magnets, and in our tests on 54 other crystals with direct gaps over 1.2 eV, it missed the refractive index measured below the gap by 3% on average."}, "notes": ["The onsets share the error of HSE06's gap. We have no test on such magnets, and in our tests on 44 magnetic insulators of 3d metals HSE06 missed the measured gap by 0.7 eV on average.", "The remaining notes are on the crystal's structure and ground state.", "r²SCAN+U can choose the wrong magnetic order, or give one to a crystal that really has none."], "caution": "Some of these results are doubtful; see the notes after them.", "values": {"refractive_index_at_long_wavelengths": 1.81, "electronic_permittivity": 3.26, "refractive_index_at_589_nm": 1.75, "refractive_index_at_589_nm_by_polarisation": {"across c": 1.73, "along c": 1.79}, "birefringence_at_long_wavelengths": 0.047, "birefringence_at_589_nm": 0.075, "abbe_number": null, "onset_of_direct_absorption_at_1_per_μm_eV": 1.38, "onset_above_band_gap_eV": 0.14, "onset_of_direct_absorption_at_10_per_μm_eV": 1.39, "direct_absorption_at_589_nm_per_μm": 0, "efficiency_of_an_ideal_solar_cell_0.5_μm_thick_by_direct_absorption_percent": 13.4}, "structure": {"cell": {"a": 8.339, "c": 22.814}, "sites": [["Ti", "3a", 0, 0, -0.0005], ["Sb", "3a", 0, 0, 0.2038], ["Sb", "3a", 0, 0, 0.5068], ["Sb", "3a", 0, 0, 0.7146], ["P", "9b", 0.0007, 0.7108, 0.6053], ["P", "9b", 0.0073, 0.2917, 0.1067], ["O", "9b", 0.0193, 0.8258, 0.9489], ["O", "9b", 0.0161, 0.2001, 0.0503], ["O", "9b", 0.0731, 0.8562, 0.2526], ["O", "9b", 0.0838, 0.8622, 0.5567], ["O", "9b", 0.1531, 0.7054, 0.3282], ["O", "9b", 0.1598, 0.4484, 0.4363], ["O", "9b", 0.1887, 0.4448, 0.8229], ["O", "9b", 0.2067, 0.4445, 0.1238]], "relaxed_in": "r²SCAN+U (U = 1.4 eV on Ti)", "starting_structure": "a calculated one from the Alexandria database"}, "ground_state": {"method": "r²SCAN+U", "program": "dft", "energy_above_hull_meV_per_atom": 20, "magnetic_order": "antiferromagnetic", "kind_of_order_is_decided_in_this_method": false}, "notes_on_the_results": {"notes": ["Every transition is moved up by 0.76 eV, which makes the least direct gap 1.38 eV, as in HSE06. The band gap in HSE06 is 1.24 eV, and without phonons nothing is absorbed between the two.", "The transition across r²SCAN+U's least direct gap is weak: its Kane energy 2|p|²/m is 0.10 eV, as a mean over polarisations (0.13 across c and 0.06 along c). No transition at that point up to 3.0 eV higher has a mean Kane energy of 1 eV. But absorption is strong just above that gap, so the transition across the least direct gap doesn't describe the edge.", "Up to 8 eV, the mean ε₂, smoothed by 0.1 eV, has peaks of 0.99 at 2.9 eV, 2.2 at 5.1 eV, 1.7 at 5.7 eV and 1.9 at 6.3 eV.", "The mean index rises by 0.1392 from 656 to 486 nm, for an Abbe number of 5.4, which doesn't count, since the crystal absorbs at or near those wavelengths.", "Sunlight (AM1.5G) offers 37.9 mA/cm² above the band gap of 1.24 eV, of which a film 500 nm thick on a mirror, with no reflection at its front, absorbs 15.8 by direct transitions. With only the radiative loss of a perfect absorber with that gap, a film's efficiency would be 13.4%. That is as uncertain as the absorption near the edge.", "The shift exceeds the gap that it corrects, so the strength of the absorption near the edge is uncertain. Where that absorption is strong, the index is uncertain too, even at long wavelengths. In a magnet one shift for all transitions is crude, and those within an ion's own shell, which colour many such crystals, are missing. If p, d or f levels of Sb form a band edge, spin–orbit coupling mixes them, which can brighten a weak or forbidden transition, though not one that parity forbids.", "The order of its spins splits polarisations that the given structure makes alike, so the spread of the onsets is unsure, and the birefringence may owe something to that order.", "The remaining notes are on the crystal's structure and ground state.", "Started from a learned potential's guess instead, DFT relaxes the crystal into another form, with space group R3 and 13.22 Å³ per atom, which is 4 meV per atom lower.", "Where a spin is spread over several atoms, as here, the gap in r²SCAN+U was mostly from a tenth to nearly all of HSE06's in our tests."]}, "run_times": {"this_property": ["HSE06 single point with band energies (68 atoms, 4 k-points, bands at 4 k-points, spin-polarised): 2.3 min on 32 vCPUs (AMD EPYC).", "r²SCAN+U single point with independent-particle optics (68 atoms, 54 k-points, 438 bands, k·p interpolation between the k-points, spin-polarised): 9.3 min on 16 vCPUs (AMD EPYC).", "r²SCAN+U single point with independent-particle optics (68 atoms, 54 k-points, 1 k-point for the optics, 96 empty bands, spin-polarised): 17 min on 16 vCPUs (AMD EPYC).", "Together these used 8.2 vCPU-hours."]}}